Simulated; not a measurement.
{"formula": "Ca3La2Pd4", "space_group": "P2_1/c", "property": "plasma frequency and Fermi velocity", "method": {"name": "r²SCAN", "program": "The DFT code and BoltzTraP2 26.3.1", "known_error": "In our tests on 28 metals, its plasma frequencies missed the measured ones by 13% in the median and were mostly too high, most of all in the magnets Fe and FeSn, at 1.7 and 2.6 times the measured."}, "notes": ["BoltzTraP2 interpolated the bands from 2660 irreducible k-points. The sums over the Fermi surface are at 300 K, without spin–orbit coupling. The plasma frequency is Drude's, unscreened. All electrons are taken to have one mean free path λ, which isn't calculated. Correlations that make electrons heavier are left out."], "structure": {"cell": {"a": 7.942, "b": 7.912, "c": 7.603, "beta": 108.4}, "sites": [["Ca", "2a", 0, 0, 0], ["Ca", "4e", 0.2506, 0.1755, 0.7533], ["La", "4e", 0.3075, 0.6824, 0.9285], ["Pd", "4e", 0.0262, 0.6304, 0.127], ["Pd", "4e", 0.4245, 0.0257, 0.149]], "relaxed_in": "r²SCAN", "starting_structure": "a calculated one from the Alexandria database"}, "values": {"plasma_frequency_eV": 2.15, "rms_fermi_velocity_1e5_m_per_s": 3.2, "resistivity_times_mean_free_path_1e-16_ohm_m2": 36.2, "lowest_plasma_frequency_eV": 1.97, "highest_plasma_frequency_eV": 2.35, "resistivity_times_mean_free_path_along_best_axis_1e-16_ohm_m2": 31.1, "resistivity_times_mean_free_path_along_worst_axis_1e-16_ohm_m2": 43.6}, "ground_state": {"method": "r²SCAN", "program": "dft", "energy_above_hull_meV_per_atom": 9, "magnetic_order": "none"}, "notes_on_the_results": {"notes": ["The plasma frequency is 2.35 eV at 3° from the normal to the ab plane, 2.11 at 3° from a and 1.97 along b, with a root mean square of 2.15. On their own k-mesh, these sums have 0.43 states per eV and atom at the Fermi level.", "The resistivity times λ is 31.1 × 10⁻¹⁶ Ω m² at 9° from c, 36.1 at 9° from the normal to the bc plane and 43.6 along b, with a harmonic mean of 36.2."]}, "run_times": {"this_property": ["r²SCAN single point with band energies, 13 runs (18 atoms, 5×5×5 k-mesh): from 17 s (bands at 55 k-points) to 91 s (bands at 665 k-points) on 16 vCPUs (AMD EPYC), summing to 14 min.", "BoltzTraP2, band interpolation and Boltzmann transport, 5 runs (18 atoms, 8 bands): from 2 s (55 irreducible k-points) to 33 s (2,660 irreducible k-points) on 4 vCPUs (Intel Xeon), summing to 46 s.", "Together these used 3.7 vCPU-hours."]}}